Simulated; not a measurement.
{"subject": "cubic BN with C on 3.12% of the B sites (2.7×10²¹ cm⁻³)", "series": ["Dopants on 3.12% of the B sites of cubic BN (2.7×10²¹ cm⁻³)", "C on B in cubic BN"], "host": {"name": "cubic BN", "space_group": "F-43m", "conventional_vectors_ang": {"a": [3.61, 0.0, 0.0], "b": [0.0, 3.61, 0.0], "c": [0.0, 0.0, 3.61]}, "about": "Its lattice was relaxed beforehand in our DFT code, with r²SCAN.", "conduction_edge_at": "X", "valence_edge_at": "Γ"}, "cell": {"about": "One neutral dopant in a periodic cell with the undoped lattice, so the dopants form an ordered array, all of them substitutional, with no pairs, clusters or compensating defects. It doesn't show whether so much can be dissolved, or how much of it would be active in a real sample. In particular, one neutral dopant can't form a negative DX centre by taking another's electron.", "formula": "B31N32C", "nearest_dopants_apart_ang": 7.2, "vectors_ang": [[7.219, 0.0, 0.0], [0.0, 7.219, 0.0], [0.0, 0.0, 7.219]]}, "structure": {"method": "r²SCAN in VASP 6.6.1 (our patched build), on a k-mesh of 4×4×4, shifted off Γ, with our own optimiser. PBEsol first relaxed 6 starts with no symmetry in a cell of 64 atoms: the dopant on its site, with its neighbours moved out or in, with a bond broken in either of two ways, and shaken. r²SCAN then relaxed the lowest few there, each with the symmetry that it nearly had, and the best once more with no symmetry and a bond stretched. A form with less symmetry is taken only if it's lower by about 0.03 eV. In r²SCAN, a dopant whose valence differs from the replaced atom's began with a moment, and unless one is given lost it, or was lower without it. A hybrid's own relaxation, which wasn't run, might trap a carrier that this leaves free.", "site": "B site, beside 4 N", "point_group": "3m", "keeps_the_site's_symmetry": false, "dopant's_move_ang": 0.31, "bonds_ang": ["N 1.459", "N 1.459", "N 1.459", "N 2.047"], "moment_bohr_magnetons": 1.0, "the_replaced_atom's_bonds_ang": ["N 1.563", "N 1.563", "N 1.563", "N 1.563"], "atoms_near_the_dopant_ang": ["C 0.000 0.000 0.000", "N 0.735 -1.023 -0.735", "N 0.735 0.735 1.023", "N -1.023 0.735 -0.735", "N -1.182 -1.182 1.182", "B -0.159 1.653 -1.653", "B 1.653 -0.159 -1.653", "B 1.653 1.653 0.158", "B -0.193 1.623 1.974", "B -0.193 -1.975 -1.623", "B 1.623 -0.193 1.974", "B 1.623 -1.975 0.193", "B -1.975 -0.193 -1.623", "B -1.975 1.623 0.193", "N 0.734 0.734 -2.545", "N 0.734 2.545 -0.734", "N 2.545 0.734 -0.734", "B -0.219 -1.984 1.984", "B -1.984 -0.219 1.984", "B -1.984 -1.984 0.219", "N 2.529 -1.079 1.079", "N -1.079 -1.079 -2.529", "N -1.079 2.529 1.079", "N 0.718 -1.078 2.878", "N 0.718 -2.878 1.078", "N -2.878 -1.078 -0.718", "N -2.878 0.718 1.078", "N -1.078 0.718 2.878", "N -1.078 -2.878 -0.718", "B -0.175 -0.175 -3.444", "B -0.175 3.444 0.175", "B 3.444 -0.175 0.175"], "other_forms": [{"energy_over_it_eV": 0.44, "site": "B site, beside 4 N", "point_group": "-43m", "keeps_the_site's_symmetry": true, "dopant's_move_ang": 0.0, "bonds_ang": ["N 1.511", "N 1.511", "N 1.511", "N 1.511"]}]}, "lattice_strain": {"method": "r²SCAN in VASP 6.6.1 (our patched build): the doped cell's stress, less the undoped cell's and corrected for the plane waves' cutoff and the forces left on its atoms, over the host's stiffness. This is the strain that would free the cell, to first order, averaged over the dopant's orientations. It includes the free carriers' own effect. The bands below are at the undoped lattice, and the gap's further change is the undoped host's under this strain, in r²SCAN.", "known_error": "Against measured lattices, for 17 dopants in Si, Ge, diamond, GaAs, GaSb and two oxides, the median error in the strain over the dopants' density was 0.25 Å³, or 9%, with every sign right, which passed our check. In those oxides, Nb's in SrTiO₃ was 1% too large, and Sn's in In₂O₃ 37% too small. It has no layered host.", "mean_linear_strain_percent": 0.11, "linear_strain_over_the_dopants'_density_ang3": 0.42, "gap's_further_change_eV": -0.004}, "bands": {"method": "Each method is a self-consistent run in VASP 6.6.1 (our patched build) on the structure above, with a Gaussian smearing of 0.08 eV and no spin–orbit coupling. Our own script unfolds its orbitals by projecting them on the host's Bloch states. A doped cell's band edge is where most of the weight of the host's edge state has gone, so the dopant's own states may lie in the gap beyond it. Where the dopant splits degenerate states, an edge or valley is the mean of those that fold onto one k-point of the cell. Changes are from the same cell with no dopant, and an edge's own shift is against the mean potential at the cores of the host's atoms beyond the dopant's neighbours. A share on an atom is that of the weight within all the atoms' spheres. Carriers count as free where over half of their orbital (or 35%, if that gives a whole number of them) lies on the host's few states nearest the edge, or nearly all on its nearest dozen, and the edge itself holds some. Two filled orbitals that share one such state evenly count as one. The plane waves reach 430 eV, with the PAW files B_GW, C_GW and N_GW. Levels are from the doped cell's valence edge, and their ranges are over the k-points that were run. The dopant's own are the states with over a quarter of their weight on it, within the energies that were looked at. For these levels, an edge that isn't well defined is taken as the undoped cell's, aligned by the potential at the cores, or, in a cell with no free carriers or partly filled band, as its lowest empty level, if that is higher.", "known_error": "Which of a dopant's carriers are bound, and its own levels, weren't checked against measurements, and one dopant in a cell can't be a mixture of charge states. Mo on 6.25% of In₂O₃'s In sites has no free electrons here in HSE06, though measured Mo-doped films have 2 to 5×10²⁰ cm⁻³. In our tests on F in ZnO and Al in Si, a cutoff of 620 eV with finer grids moved the meta-GGAs' change of gap, Fermi level and mass by at most 1%. For Al in 54 atoms of Si, a finer k-mesh moved HSE06's by 3%, 1% and under 1%. The array's shape matters. For 147 dopants in two shapes of cell, scaled to one concentration, r²SCAN's change of gap differed by a median of 0.012 eV (28% of it), and for one in ten by over 0.04 eV, or more than its own size.", "HSE06, a screened hybrid": {"k_mesh": "3×3×3, through Γ", "spin": "It was started with a moment, and the array's moments are all parallel. An edge's level is the two spins' mean.", "outcome": "It gives no free carriers.", "moment_bohr_magnetons": {"cell": 1.0, "in_the_dopant's_sphere": 0.44, "in_its_neighbours'": 0.13}, "undoped_gap_eV": 5.785, "conduction_edge": {"shift_eV": 0.021, "weight_kept_percent": 90, "on_the_dopant_percent": 6.1, "split_in_the_majority_spin_between": [{"shift_eV": -2.56, "weight_percent": 8}, {"shift_eV": 0.033, "weight_percent": 66}, {"shift_eV": 0.461, "weight_percent": 24}], "minority_spin_over_majority_eV": -0.252}, "valence_edge": {"note": "It isn't well defined, since the dopant spreads its weight over levels that lie well apart.", "split_in_the_minority_spin_between": [{"shift_eV": -0.927, "weight_percent": 10}, {"shift_eV": -0.07, "weight_percent": 65}, {"shift_eV": 0.549, "weight_percent": 23}]}, "gap_between_the_cell's_filled_and_empty_bands_at_the_k_points_run_eV": 1.628, "impurity_bands_in_the_gap": [{"spin": "minority", "mean_eV": 0.17, "range_eV": [-0.01, 0.55], "filled_percent": 100, "on_the_dopant_percent": 5, "on_its_neighbours_percent": 43, "can_hold_electrons": 1}, {"spin": "majority", "mean_eV": 3.55, "range_eV": [3.22, 3.67], "filled_percent": 100, "on_the_dopant_percent": 46, "on_its_neighbours_percent": 32, "can_hold_electrons": 1}], "dopant's_own_levels": [{"shell": "p", "spin": "majority", "range_at_its_few_k_points_eV": [3.48, 3.67], "on_the_dopant_percent": 46}, {"shell": "p", "spin": "minority", "range_at_its_few_k_points_eV": [6.2, 6.45], "on_the_dopant_percent": 43}], "energies_looked_at_eV": [-0.1, 9.3], "notes": ["Its k-mesh is too coarse to give a wide band's mean level or filling, and may part one such band into several entries."]}, "r²SCAN, a meta-GGA": {"k_mesh": "6×6×6, shifted off Γ", "spin": "It was started with a moment, and the array's moments are all parallel. An edge's level is the two spins' mean.", "outcome": "It gives no free carriers.", "moment_bohr_magnetons": {"cell": 1.0, "in_the_dopant's_sphere": 0.45, "in_its_neighbours'": 0.12}, "undoped_gap_eV": 4.99, "gap_change_eV": -0.034, "conduction_edge": {"shift_eV": 0.02, "weight_kept_percent": 89, "on_the_dopant_percent": 6.2, "split_in_the_majority_spin_between": [{"shift_eV": -1.914, "weight_percent": 9}, {"shift_eV": 0.029, "weight_percent": 66}, {"shift_eV": 0.454, "weight_percent": 23}], "minority_spin_over_majority_eV": -0.234}, "valence_edge": {"shift_eV": 0.054, "weight_kept_percent": 89, "on_the_dopant_percent": 0.7, "split_in_the_minority_spin_between": [{"shift_eV": -0.913, "weight_percent": 9}, {"shift_eV": -0.066, "weight_percent": 65}, {"shift_eV": 0.488, "weight_percent": 23}], "minority_spin_over_majority_eV": 0.051}, "gap_between_the_cell's_filled_and_empty_bands_at_the_k_points_run_eV": 1.001, "impurity_bands_in_the_gap": [{"spin": "majority", "mean_eV": 3.36, "range_eV": [3.02, 3.48], "filled_percent": 100, "on_the_dopant_percent": 45, "on_its_neighbours_percent": 32, "can_hold_electrons": 1}], "dopant's_own_levels": [{"shell": "p", "lies": "in the gap", "spin": "majority", "mean_eV": 3.36, "range_eV": [3.08, 3.48], "filled_percent": 100, "on_the_dopant_percent": 45}, {"shell": "p", "lies": "in the conduction band", "spin": "minority", "mean_eV": 5.35, "range_eV": [4.61, 5.63], "filled_percent": 0, "on_the_dopant_percent": 39}], "energies_looked_at_eV": [-0.1, 8.5], "notes": ["The cell's own gap is narrower than that between these edges, since other states lie between them."]}, "TASK, a meta-GGA made for band gaps": {"k_mesh": "6×6×6, shifted off Γ", "spin": "It was started with a moment, and the array's moments are all parallel. An edge's level is the two spins' mean.", "outcome": "It gives no free carriers.", "moment_bohr_magnetons": {"cell": 1.0, "in_the_dopant's_sphere": 0.48, "in_its_neighbours'": 0.09}, "undoped_gap_eV": 5.444, "conduction_edge": {"note": "It isn't well defined, since the dopant spreads its weight over levels that lie well apart.", "split_in_the_majority_spin_between": [{"shift_eV": -2.193, "weight_percent": 9}, {"shift_eV": 0.034, "weight_percent": 66}, {"shift_eV": 0.429, "weight_percent": 23}]}, "valence_edge": {"shift_eV": 0.053, "weight_kept_percent": 89, "on_the_dopant_percent": 0.6, "split_in_the_minority_spin_between": [{"shift_eV": -0.969, "weight_percent": 9}, {"shift_eV": -0.063, "weight_percent": 65}, {"shift_eV": 0.479, "weight_percent": 24}], "minority_spin_over_majority_eV": 0.056}, "gap_between_the_cell's_filled_and_empty_bands_at_the_k_points_run_eV": 1.186, "impurity_bands_in_the_gap": [{"spin": "majority", "mean_eV": 3.53, "range_eV": [3.2, 3.65], "filled_percent": 100, "on_the_dopant_percent": 45, "on_its_neighbours_percent": 32, "can_hold_electrons": 1}], "dopant's_own_levels": [{"shell": "p", "lies": "in the gap", "spin": "majority", "mean_eV": 3.53, "range_eV": [3.26, 3.65], "filled_percent": 100, "on_the_dopant_percent": 45}, {"shell": "p", "lies": "in the conduction band", "spin": "minority", "mean_eV": 5.69, "range_eV": [4.97, 5.96], "filled_percent": 0, "on_the_dopant_percent": 41}], "energies_looked_at_eV": [-0.1, 8.9]}, "LAK, a meta-GGA made for gaps and bonding": {"k_mesh": "6×6×6, shifted off Γ", "spin": "It was started with a moment, and the array's moments are all parallel. An edge's level is the two spins' mean.", "outcome": "It gives no free carriers.", "moment_bohr_magnetons": {"cell": 1.0, "in_the_dopant's_sphere": 0.46, "in_its_neighbours'": 0.12}, "undoped_gap_eV": 5.528, "conduction_edge": {"note": "It isn't well defined, since the dopant spreads its weight over levels that lie well apart.", "split_in_the_majority_spin_between": [{"shift_eV": -2.304, "weight_percent": 8}, {"shift_eV": 0.026, "weight_percent": 66}, {"shift_eV": 0.369, "weight_percent": 24}]}, "valence_edge": {"note": "It isn't well defined, since the dopant spreads its weight over levels that lie well apart.", "split_in_the_minority_spin_between": [{"shift_eV": -0.912, "weight_percent": 10}, {"shift_eV": -0.065, "weight_percent": 65}, {"shift_eV": 0.52, "weight_percent": 23}]}, "gap_between_the_cell's_filled_and_empty_bands_at_the_k_points_run_eV": 1.338, "impurity_bands_in_the_gap": [{"spin": "minority", "mean_eV": 0.14, "range_eV": [-0.23, 0.52], "filled_percent": 100, "on_the_dopant_percent": 5, "on_its_neighbours_percent": 42, "can_hold_electrons": 1}, {"spin": "majority", "mean_eV": 3.52, "range_eV": [3.22, 3.64], "filled_percent": 100, "on_the_dopant_percent": 46, "on_its_neighbours_percent": 33, "can_hold_electrons": 1}], "dopant's_own_levels": [{"shell": "p", "lies": "in the gap", "spin": "majority", "mean_eV": 3.52, "range_eV": [3.27, 3.64], "filled_percent": 100, "on_the_dopant_percent": 46}, {"shell": "p", "lies": "in the conduction band", "spin": "minority", "mean_eV": 5.73, "range_eV": [5.09, 5.97], "filled_percent": 0, "on_the_dopant_percent": 42}], "energies_looked_at_eV": [-0.1, 9.0]}, "agreement": "The methods agree on the number of free carriers."}, "run_times": ["PBEsol relaxation of a doped cell in VASP, 6 runs (64 atoms): 119 to 320 s each on 8 vCPUs (AMD EPYC, Intel Xeon).", "r²SCAN relaxation of a doped cell in VASP (64 atoms): 474 s on 16 vCPUs (AMD EPYC).", "r²SCAN relaxation of a doped cell in VASP (64 atoms): 400 s on 8 vCPUs (AMD EPYC).", "r²SCAN relaxation of a doped cell in VASP (64 atoms): 1,557 s on 32 vCPUs (Intel Xeon).", "r²SCAN stress of the doped cell in VASP (64 atoms): 705 s on 16 vCPUs (Intel Xeon).", "r²SCAN stress of the undoped cell in VASP (64 atoms): 207 s on 16 vCPUs (AMD EPYC).", "r²SCAN bands of the doped cell in VASP (64 atoms): 329 s on 32 vCPUs (Intel Xeon).", "r²SCAN bands of the undoped cell in VASP (64 atoms): 329 s on 8 vCPUs (AMD EPYC).", "TASK bands of the doped cell in VASP (64 atoms): 512 s on 32 vCPUs (AMD EPYC).", "TASK bands of the undoped cell in VASP (64 atoms): 276 s on 8 vCPUs (AMD EPYC).", "LAK bands of the doped cell in VASP (64 atoms): 302 s on 32 vCPUs (AMD EPYC).", "LAK bands of the undoped cell in VASP (64 atoms): 394 s on 8 vCPUs (Intel Xeon).", "HSE06 bands of the doped cell in VASP (64 atoms): 2,721 s on 32 vCPUs (AMD EPYC).", "HSE06 bands of the undoped cell in VASP (64 atoms): 1,165 s on 32 vCPUs (AMD EPYC)."]}